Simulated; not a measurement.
{"formula": "LaAlO3", "space_group": "R-3c", "property": "relaxed structure and ground state", "method": {"name": "rVV10", "program": "VASP 6.6.1", "in_general": "The crystal is relaxed with density functional theory in VASP, a plane-wave PAW code, using rVV10, a nonlocal van der Waals functional, with spin. DFT starts from a learned potential's guess (PET-MAD or PET-OMat) where that lies near the starting structure, and from the starting structure too where the guess goes far. A few collinear magnetic orders are tried wherever a moment survives, and the relaxation keeps the starting symmetry unless such an order lowers it. All this is at 0 K, for perfectly ordered crystals, without zero-point energy, spin–orbit coupling or a Hubbard U. VASP gives the energies, forces and stresses, and our own optimiser moves the atoms and the cell, with the stress corrected for the finite cutoff."}, "structure": {"cell": {"a": 5.435, "c": 13.255}, "sites": [["La", "6a", 0, 0, 0.25], ["Al", "6b", 0, 0, 0], ["O", "18e", 0.4656, 0, 0.25]], "relaxed_in": "rVV10", "starting_structure": "a measured one from the Crystallography Open Database", "before_relaxation": {"space_group": "R-3c", "cell": {"a": 5.36, "c": 13.086}, "sites": [["La", "6a", 0, 0, 0.25], ["Al", "6b", 0, 0, 0], ["O", "18e", 0.4719, 0, 0.25]]}}, "values": {"volume_Å3_per_atom": 11.3, "density_g_per_cm3": 6.28, "formation_energy_eV_per_atom": -3.514, "band_gap_eV": 3.9, "least_direct_gap_eV": 3.97, "magnetic_order": "none"}, "measured": ["Measured at an unlisted temperature: a = 5.360 Å and c = 13.086 Å (Journal of Physics: Condensed Matter 12, 349, 2000; COD 1521190). The relaxed volume is 4.2% larger. In the measured cell, the relaxed fractional coordinates put every atom within 0.04 Å of its measured place."], "notes_on_the_results": {"notes": ["Relaxed LaAlO₃: space group R-3c, 10 atoms in the primitive cell, 11.30 Å³ per atom, 6.28 g/cm³", "Neighbours: La has 12 O (3 at 2.53, 6 at 2.72 and 3 at 2.90 Å) [LaO₁₂ cuboctahedron]. Al has 6 O at 1.93 Å [AlO₆ octahedron]. O has 2 Al at 1.93 Å (169° apart) and 4 La (1 at 2.53, 2 at 2.72 and 1 at 2.90 Å). The shortest La–Al distance is 3.31 Å, La–La 3.84 Å and Al–Al 3.84 Å.", "Formation energy: −3.514 eV per atom, from double hcp La (space group P6_3/mmc), fcc Al (space group Fm-3m) and O₂ molecules.", "Magnetism: no moments survive from a start with parallel spins.", "Band gap (rVV10): 3.90 eV, indirect, from the zone-boundary point k = (0, 0.5, 1) to Γ. The least direct gap is 3.97 eV, at Γ. Here k is in the reciprocal axes of the conventional cell."]}, "run_times": {"this_calculation": ["VASP, rVV10 single point, 2 runs (10 atoms): 33 s (50 k-points, spin-polarised, light settings) and 73 s (6×6×6 k-mesh) on 16 vCPUs (AMD EPYC).", "The learned potential PET-OMat, finite-difference Hessian to precondition DFT's relaxation (10 atoms): 7 s on 4 vCPUs (AMD EPYC).", "VASP, rVV10 relaxation (10 atoms, 50 k-points, 8 steps): 4.0 min on 16 vCPUs (AMD EPYC).", "VASP, rVV10 single point with band energies (10 atoms, 108 k-points, bands at 73 k-points): 1.7 min on 16 vCPUs (AMD EPYC).", "Together these used 2.0 vCPU-hours."]}}